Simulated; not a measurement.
{"formula": "Ga2AsP", "space_group": "I-42d", "property": "point defect", "of": {"defect": "P on Ga's site"}, "method": {"name": "HSE06 supercell at one k-point, with the atoms held where r²SCAN left them after a search in PBEsol, and corrected for its size", "program": "VASP 6.6.1, with our DFT code for the band gap and the permittivities, and pydefect 0.10.1 for the correction"}, "notes": ["Charges from +2 to −4 were calculated, in a supercell of 48 atoms whose images lie 10.4 Å apart. There, at one mean-value k-point, away from Γ, VASP relaxed 25 defect structures with PBEsol, and then, with r²SCAN, the best at each charge that the defect held. A relaxation stops, often at its first step in the second functional, once it is predicted to gain under 4 meV more in the first or 8 meV in the second, and that gain is counted. One that runs out of steps may have up to 50 meV left. The size correction (after Kumagai and Oba) uses a static permittivity of 12.3 to 12.4 by axis.", "Only the nearest neighbours are listed, so longer bonds may be left out.", "The remaining notes are on the crystal's structure and ground state.", "The gap in r²SCAN is typically 20 to 30% too narrow, by our tests."], "caution": "Some of these results are doubtful; see the notes after them.", "structure": {"cell": {"a": 5.558, "c": 11.104}, "sites": [["Ga", "8d", 0.2621, 0.25, 0.125], ["As", "4a", 0, 0, 0], ["P", "4b", 0, 0, 0.5]], "relaxed_in": "r²SCAN", "starting_structure": "a calculated one from the Alexandria database"}, "values": {"host_band_gap_eV": 2.05, "stable_charges": [2, 1, 0, -1, -2], "transition_levels": [{"charges": "+2/+1", "above_valence_band_eV": 0.9, "below_conduction_band_eV": 1.15}, {"charges": "+1/0", "above_valence_band_eV": 1.02, "below_conduction_band_eV": 1.03}, {"charges": "0/-1", "above_valence_band_eV": 1.78, "below_conduction_band_eV": 0.27}, {"charges": "-1/-2", "above_valence_band_eV": 1.97, "below_conduction_band_eV": 0.08}]}, "ground_state": {"method": "r²SCAN", "program": "our DFT code", "energy_above_hull_meV_per_atom": 3, "magnetic_order": "none"}, "notes_on_the_results": {"notes": ["VASP then ran HSE06 on five of the defect's structures and on the perfect cell, with the atoms held. Those are the states that were stable in r²SCAN or might become so, and the hybrid hasn't tested any other charge. The valence-band top is the perfect cell's highest level, moved by r²SCAN's step from its k-point to the true top, and the gap of 2.1 eV is HSE06's by our DFT code.", "As the Fermi level rises through the gap, the defect's charge goes from +2 to +1, then 0, then −1, then −2. (+2/+1) lies 0.90 eV above the valence-band top and 1.15 eV below the conduction-band bottom. (+1/0) lies 1.02 eV above the valence-band top and 1.03 eV below the conduction-band bottom. (0/−1) lies 1.78 eV above the valence-band top and 0.27 eV below the conduction-band bottom. (−1/−2) lies 1.97 eV above the valence-band top and 0.08 eV below the conduction-band bottom.", "Counting from the valence-band top, the study from r²SCAN's energies, in the same gap, has (+2/+1) at 0.74 eV; (+1/0) at 0.98 eV; (0/−1) at 1.62 eV; (−1/−2) at 1.88 eV.", "At a charge of +2, it has 2 P at 2.25 Å and 2 As at 2.38 Å, where Ga had 2 P at 2.37 Å and 2 As at 2.45 Å. At a charge of +1, with one unpaired electron and 61% of the atoms' spin on one As and two P, it has 2 P at 2.31 Å and 2 As at 2.41 to 2.48 Å, where Ga had 2 P at 2.37 Å and 2 As at 2.45 Å. At a charge of 0, it has 2 P at 2.23 Å and 1 As at 2.36 Å, where Ga had 2 P at 2.37 Å and 2 As at 2.45 Å (of which 1 As is now 3.47 Å away), and lies 1.2 Å off the site. At a charge of −1, with one unpaired electron and 59% of the atoms' spin on one P and one As, it has 2 P at 2.19 Å and 1 As at 2.60 Å, where Ga had 2 P at 2.37 Å and 2 As at 2.45 Å (of which 1 As is now 3.50 Å away), and lies 1.3 Å off the site. At a charge of −2, it has 2 P at 2.14 Å, where Ga had 2 P at 2.37 Å and 2 As at 2.45 Å (of which 2 As are now 2.86 to 3.65 Å away), and lies 1.5 Å off the site.", "That near the conduction-band bottom, and at so high a charge, (−1/−2) may not lie in the gap at all, given the error of the correction for the cell's size.", "The charges +1 and −1 are stable by 0.09 eV at most, which is within this method's error, so they may not all be stable.", "The remaining notes are on the crystal's structure and ground state.", "An estimate puts this formula's other structure higher. It rests on a stored DFT result in our DFT code's r²SCAN+rVV10, shifted by a fit to the scale of our DFT code's r²SCAN. Only the shift depends on a structure that a learned potential relaxed."], "on_the_method": {"known_error": "This sort of defect wasn't checked systematically, but donors' levels deeper than 0.1 eV were 0.3 eV from measured ones on average, and anion vacancies' 0.5 eV."}}, "run_times": {"this_property": ["Our DFT code, r²SCAN single point (8 atoms, 75 k-points): 8 s on 4 vCPUs (Intel Xeon).", "Our DFT code, HSE06 single point with band energies (8 atoms, 75 k-points, bands at 3 k-points): 26 s on 16 vCPUs (AMD EPYC).", "Our DFT code, r²SCAN single point with band energies (8 atoms, 147 k-points, bands at 4 k-points): 10 s on 4 vCPUs (Intel Xeon).", "Our DFT code, r²SCAN DFPT Γ-point phonons, permittivity and Born charges with their ground state (8 atoms, 5×5×5 k-mesh, 8×8×8 k-mesh for the density and further k-points of its own for the field's response): 42 s on 16 vCPUs (AMD EPYC).", "pydefect, finite-size charge corrections, 31 runs: 2 to 5 s each on 4 vCPUs, summing to 84 s.", "Its runs, timed or not, include those on the perfect crystal, and the semilocal search for the defect's structures."]}}